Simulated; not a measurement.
{"formula": "Sr2IrPd3Ga4", "space_group": "P-4m2", "property": "optical response and colour of a metal", "method": {"name": "r²SCAN", "program": "dft", "known_error": "In our tests on 21 metals, its reflectance near 633 nm missed the measured one by 4 percentage points in the median, but by 19 to 28 in copper, TiN and AuAl₂, and in an earlier test by 38 in VN."}, "notes": ["The spectrum is that of independent particles, without local fields or spin–orbit coupling. The free electrons' damping isn't calculated, but taken as 0.1 eV. The transitions between bands are smeared by 0.1 eV, and their lifetimes, which would smooth peaks and dips, are left out.", "A reflectance is a flat surface's at normal incidence, and the colour is that of its mirror reflection in daylight. They and ε are means over polarisations. The film is free-standing and has that mean ε, and the sunlight is AM1.5G. The sphere is far smaller than the wavelength, and a value for a range is a mean over photon energy.", "The lowest plasmon is taken as the first energy at which ε₁ rises through zero with an ε₂ under 2, or under 5 if that zero is sharp. The strongest peak of energy loss can lie far higher. Over 8 eV ε₁ often grazes zero, so the plasmon can be many eV wide, and another zero could have counted. Its energy hasn't been tested against measurement."], "structure": {"cell": {"a": 4.349, "c": 10.361}, "sites": [["Sr", "2g", 0, 0.5, 0.2446], ["Ir", "1a", 0, 0, 0], ["Pd", "1b", 0.5, 0.5, 0], ["Pd", "2g", 0, 0.5, 0.6302], ["Ga", "1c", 0.5, 0.5, 0.5], ["Ga", "1d", 0, 0, 0.5], ["Ga", "2g", 0, 0.5, 0.8788]], "relaxed_in": "r²SCAN", "starting_structure": "a calculated one from the Alexandria database"}, "values": {"unscreened_plasma_energy_of_free_electrons_eV": 4.11, "least_unscreened_plasma_energy_over_polarisations_eV": 3.33, "polarisation_of_plasmon_and_onset": "across c", "lowest_plasmon_eV": 12.41, "interband_onset_eV": null, "reflectance_percent": {"450 nm": 56, "550 nm": 67, "633 nm": 68, "650 nm": 69}, "permittivity_at_633_nm": {"ε1": -12, "ε2": 15}, "interband_ε2": {"0.5 eV": 99, "0.75 eV": 72, "1 eV": 36, "1.25 eV": 32, "1.5 eV": 23, "2 eV": 14, "3 eV": 6.0, "5 eV": 4.4}, "plasmonic_quality_−ε1/ε2_at_633_nm": 0.79, "colour_CIELAB": {"L*": 85, "a*": -3, "b*": 9, "C*": 9}, "sunlight_absorbed_by_an_opaque_piece_percent": 32, "daylight_through_a_10_nm_film_percent": 33, "width_of_hyperbolic_range_eV": 0.0, "absorption_of_a_small_sphere_in_water_um2_per_um3": {"400 to 700 nm": 28, "700 to 1350 nm": 4.4}, "mean_interband_ε2_from_800_to_2500_nm": 49}, "ground_state": {"method": "r²SCAN", "program": "dft", "energy_above_hull_meV_per_atom": 20, "magnetic_order": "none"}, "notes_on_the_results": {"notes": ["The free electrons' plasma energy is 4.11 eV (4.5 across c and 3.3 along c). The plasmon is given for light polarised across c, where the crystal conducts best. That polarisation's ε₁ first rises through zero at 4.93 eV, but with an ε₂ of 3.8 that is too damped to count as a plasmon. With such a loss a zero counts only if its width is under a fifth of its energy, and this one's width is 3.29 eV. The lowest zero that is sharp, or has little loss, is the plasmon at 12.41 eV.", "For light polarised across c, the ε₂ of the transitions between bands is already over 1 at 0.3 eV, the lowest energy that is looked at, so no onset is given. A clear window, in which it stays under 1 just above the plasmon, is looked for only where the plasmon lies under 5 eV.", "At 633 nm, depending on the polarisation, it reflects 69% across c and 66% along c, a contrast of 4 points by the unrounded values.", "The absorption of a small sphere of it in water has no strong, clear peak between 0.5 and 5 eV, but rises to 67 μm² per μm³ by 5 eV. The sphere's plasmon needs ε₁ near −3.5 and a small ε₂.", "From 5.62 eV to 7.16 eV, ε₁ is negative for one polarisation and positive for another, and that is the widest of several such stretches. But to count as hyperbolic it has to be larger in size than ε₂ in both, and no such range is 0.05 eV wide. Within that stretch it comes nearest at 6.43 eV, where ε is 0.84 + 4.1i across c and −0.90 + 4.5i along c."]}, "run_times": {"this_property": ["r²SCAN single point with independent-particle optics (10 atoms, 294 k-points, 147-point k-mesh for the optics, 163 bands, k·p interpolation between the k-points): 2.0 min on 4 vCPUs (AMD EPYC)."]}}